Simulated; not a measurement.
{"formula": "CsRb2GaBi2", "space_group": "Ibam", "property": "Bader charges", "method": {"name": "r²SCAN+rVV10, with Bader's analysis of the density", "program": "our DFT code", "known_error": "In our tests on over 100 crystals, our DFT code's and VASP's mean charges of an element differed by 0.01 e in the median, and by about 0.3 e at most, in perchlorates, where our DFT code's match a calculation with all the electrons."}, "notes": ["A Bader charge is not an oxidation state: in a salt it's usually smaller, and in an alloy it also counts how the atoms share the space.", "Our own script averages the atoms' charges, and gives any maximum of the density on a bond between two like atoms of a non-metal or metalloid to those atoms.", "The values leave out spin–orbit coupling.", "The remaining notes are on the crystal's structure and ground state.", "Without spin–orbit coupling, the gap in r²SCAN+rVV10 of a compound of Pb, Bi or Po can be far wider than the real one, as it is in PbTe and Bi₂Te₃.", "With spin–orbit coupling a gap in r²SCAN+rVV10 is usually too narrow, so it needn't be nearer the real one than the gap without."], "structure": {"cell": {"a": 9.463, "b": 14.926, "c": 7.55}, "sites": [["Cs", "4a", 0, 0, 0.25], ["Rb", "8j", 0.1845, 0.3274, 0], ["Ga", "4b", 0.5, 0, 0.25], ["Bi", "8j", 0.1722, 0.5919, 0]], "relaxed_in": "r²SCAN+rVV10", "starting_structure": "a calculated one from the Alexandria database"}, "values": {"mean_charges_e": {"Cs": 0.65, "Rb": 0.72, "Ga": 0.16, "Bi": -1.12}, "mean_basin_volumes_Å3": {"Cs": 44.2, "Rb": 34.6, "Ga": 22.4, "Bi": 61.0}}, "ground_state": {"method": "r²SCAN+rVV10", "program": "our DFT code", "energy_above_hull_meV_per_atom": 44, "magnetic_order": "none"}, "notes_on_the_results": {"notes": ["The basins leave out 3% of the cell, where the density is under 0.001 electrons per bohr³.", "The remaining notes are on the crystal's structure and ground state.", "Spin–orbit coupling takes the ground state's density of states at the Fermi level from 0.00 to 0.04 per eV per atom."]}, "run_times": {"this_property": ["Our DFT code, r²SCAN+rVV10 single point with Bader charges (12 atoms, 72 k-points): 45 s on 4 vCPUs (Intel Xeon)."]}}